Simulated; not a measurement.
{"formula": "Pb4SeS3", "space_group": "R-3m", "property": "refractive index and optical absorption", "method": {"name": "r²SCAN+rVV10 by independent particles, moved to HSE06's gap, without excitons, local fields, phonons or spin–orbit coupling", "program": "dft", "known_error": "In our test on PbTe, whose gap spin–orbit coupling nearly closes, this method falsely made it a solar cell of 28% efficiency."}, "notes": ["If p, d or f levels of Pb form a band edge, spin–orbit coupling mixes them, which can brighten a weak or forbidden transition, though not one that parity forbids.", "The onsets share the error of HSE06's gap. In our tests on 56 compounds of Tl, Pb or Bi, HSE06 without spin–orbit coupling missed the measured gap by 0.5 eV on average, and was usually too wide.", "The remaining notes are on the crystal's structure and ground state.", "The ground state's two gaps alone don't show whether spin–orbit coupling has inverted the bands.", "Without spin–orbit coupling, the gap in r²SCAN+rVV10 of a compound of Pb, Bi or Po can be far wider than the real one, as it is in PbTe and Bi₂Te₃.", "With spin–orbit coupling a gap in r²SCAN+rVV10 is usually too narrow, unless the bands are inverted, so it needn't be nearer the real one than the gap without."], "caution": "Some of these results are doubtful; see the notes after them.", "values": {"refractive_index_at_long_wavelengths": 3.8, "electronic_permittivity": 14.5, "refractive_index_at_589_nm": 4.71, "birefringence_at_long_wavelengths": 0.003, "birefringence_at_589_nm": 0.001, "abbe_number": null, "onset_of_direct_absorption_at_1_per_μm_eV": 0.94, "onset_above_band_gap_eV": 0.16, "onset_of_direct_absorption_at_10_per_μm_eV": 1.93, "direct_absorption_at_589_nm_per_μm": 14, "efficiency_of_an_ideal_solar_cell_0.5_μm_thick_by_direct_absorption_percent": 22.4}, "structure": {"cell": {"a": 4.237, "c": 41.518}, "sites": [["Pb", "6c", 0, 0, 0.1258], ["Pb", "6c", 0, 0, 0.3773], ["Se", "3a", 0, 0, 0], ["S", "3b", 0, 0, 0.5], ["S", "6c", 0, 0, 0.2485]], "relaxed_in": "r²SCAN+rVV10", "starting_structure": "a calculated one from the Materials Project"}, "ground_state": {"method": "r²SCAN+rVV10", "program": "dft", "energy_above_hull_meV_per_atom": 4, "magnetic_order": "none"}, "notes_on_the_results": {"notes": ["Spin–orbit coupling takes much of HSE06's gap, so this spectrum, which lacks it, may be far from the real one.", "Every transition is moved up by 0.21 eV, which makes the least direct gap 0.78 eV, as in HSE06. That is also its band gap.", "The transition across r²SCAN+rVV10's least direct gap, at Γ, is weak: its Kane energy 2|p|²/m is 0.93 eV, as a mean over polarisations (0.00 across c and 2.8 along c). The first transition at that point whose mean Kane energy is 1 eV or more lies 1.52 eV higher.", "The polarisations' onsets lie close together: their spread, from where one reaches 1 per μm to where all do, is 0.02 eV.", "Up to 8 eV, the mean ε₂, smoothed by 0.1 eV, has peaks of 35 at 3.4 eV and 3.8 at 7.8 eV.", "Light of 589 nm lies above the direct gap, so the index there is the real part of a complex one, which we haven't tested and which can change fast with the wavelength. The mean index rises by 0.4995 from 656 to 486 nm, for an Abbe number of 7.4, which doesn't count, since the crystal absorbs at or near those wavelengths.", "Sunlight (AM1.5G) offers 55.9 mA/cm² above the band gap of 0.78 eV, of which a film 500 nm thick on a mirror, with no reflection at its front, absorbs 49.4. With only the radiative loss of a perfect absorber with that gap, a film's efficiency would be 22.4%.", "Spin–orbit coupling, which is left out, narrows the least direct gap by 0.52 eV, and may move the onsets by as much. A solar cell's efficiency could be far from this one.", "Spin–orbit coupling may invert these bands, which would make this spectrum's edge false."]}, "run_times": {"this_property": ["HSE06 single point with band energies (8 atoms, 100 k-points, bands at 2 k-points): 20 s on 16 vCPUs (AMD EPYC).", "r²SCAN+rVV10 single point with independent-particle optics (8 atoms, 169 k-points, 85 bands, k·p interpolation between the k-points): 26 s on 4 vCPUs (AMD EPYC).", "r²SCAN+rVV10 single point with independent-particle optics (8 atoms, 169 k-points, 1 k-point for the optics, 13 empty bands): 21 s on 4 vCPUs (Intel Xeon).", "Together these used 8.5 vCPU-minutes."]}}